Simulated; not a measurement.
{"formula": "Sr3PdPt8", "space_group": "R-3m", "property": "Bader charges", "method": {"name": "r²SCAN, with Bader's analysis of the density", "program": "our DFT code", "known_error": "In our tests on over 100 crystals, our DFT code's and VASP's mean charges of an element differed by 0.01 e in the median, and by about 0.3 e at most, in perchlorates, where our DFT code's match a calculation with all the electrons."}, "notes": ["Sites are numbered by element in the order of the structure's list, and are given only where an element's atoms differ by 0.05 e or more.", "A Bader charge is not an oxidation state: in a salt it's usually smaller, and in an alloy it also counts how the atoms share the space.", "Our own script averages the atoms' charges, and gives any maximum of the density on a bond between two like atoms of a non-metal or metalloid to those atoms.", "Electrons between the atoms, as in an electride, count as an atom's unless the density has a maximum there.", "The values leave out spin–orbit coupling."], "structure": {"cell": {"a": 5.484, "c": 26.683}, "sites": [["Sr", "3a", 0, 0, 0], ["Sr", "6c", 0, 0, 0.1404], ["Pd", "3b", 0, 0, 0.5], ["Pt", "6c", 0, 0, 0.3324], ["Pt", "18h", 0.1658, 0.8342, 0.2512]], "relaxed_in": "r²SCAN", "starting_structure": "a calculated one from the Open Quantum Materials Database"}, "values": {"mean_charges_e": {"Sr": 1.41, "Pd": -0.37, "Pt": -0.48}, "charges_of_unlike_sites_e": {"Sr1": 1.46, "Sr2": 1.38, "Pt1": -0.32, "Pt2": -0.54}, "mean_basin_volumes_Å3": {"Sr": 16.9, "Pd": 19.1, "Pt": 20.2}}, "ground_state": {"method": "r²SCAN", "program": "our DFT code", "energy_above_hull_meV_per_atom": 37, "magnetic_order": "none"}, "run_times": {"this_property": ["Our DFT code, r²SCAN single point with Bader charges (12 atoms, 500 k-points): 38 s on 4 vCPUs (AMD EPYC)."]}}